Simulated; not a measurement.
{"formula": "CoRh2Ir", "space_group": "I-4m2", "property": "optical response and colour of a metal", "method": {"name": "r²SCAN", "program": "dft", "known_error": "In our tests on 21 metals, its reflectance near 633 nm missed the measured one by 4 percentage points in the median, but by 19 to 28 in copper, TiN and AuAl₂, and in an earlier test by 38 in VN."}, "notes": ["The spectrum is that of independent particles, without local fields or spin–orbit coupling. The free electrons' damping isn't calculated, but taken as 0.1 eV. The transitions between bands are smeared by 0.1 eV, and their lifetimes, which would smooth peaks and dips, are left out.", "A reflectance is a flat surface's at normal incidence, and the colour is that of its mirror reflection in daylight. They and ε are means over polarisations. The film is free-standing and has that mean ε, and the sunlight is AM1.5G. The sphere is far smaller than the wavelength, and a value for a range is a mean over photon energy.", "These are the figures of the magnetic order that is given, and can change much with that order. The plasma energy and colour can be far off if the moments are false.", "The lowest plasmon is taken as the first energy at which ε₁ rises through zero with an ε₂ under 2, or under 5 if that zero is sharp.", "The remaining notes are on the crystal's structure and ground state.", "r²SCAN puts the magnetic metals Cr, Fe and Co too low in energy beside many of their compounds, so one that has been made can seem unstable, most of all where that element is among its competing phases.", "r²SCAN can give a metal moments that are too large, or that the real one lacks, and can choose the wrong order."], "values": {"unscreened_plasma_energy_of_free_electrons_eV": 6.15, "least_unscreened_plasma_energy_over_polarisations_eV": 5.84, "polarisation_of_plasmon_and_onset": "none, as they are those of the mean ε", "lowest_plasmon_eV": null, "interband_onset_eV": null, "reflectance_percent": {"450 nm": 75, "550 nm": 77, "633 nm": 77, "650 nm": 76}, "permittivity_at_633_nm": {"ε1": -27, "ε2": 47}, "interband_ε2": {"0.5 eV": 132, "0.75 eV": 89, "1 eV": 75, "1.25 eV": 69, "1.5 eV": 64, "2 eV": 45, "3 eV": 16, "5 eV": 5.3}, "plasmonic_quality_−ε1/ε2_at_633_nm": 0.58, "colour_CIELAB": {"L*": 90, "a*": -1, "b*": 1, "C*": 2}, "sunlight_absorbed_by_an_opaque_piece_percent": 24, "daylight_through_a_10_nm_film_percent": 8, "width_of_hyperbolic_range_eV": 0.0, "absorption_of_a_small_sphere_in_water_um2_per_um3": {"400 to 700 nm": 7.0, "700 to 1350 nm": 2.0}, "mean_interband_ε2_from_800_to_2500_nm": 83}, "structure": {"cell": {"a": 3.792, "c": 7.413}, "sites": [["Co", "2a", 0, 0, 0], ["Rh", "2b", 0, 0, 0.5], ["Rh", "2c", 0, 0.5, 0.25], ["Ir", "2d", 0, 0.5, 0.75]], "relaxed_in": "r²SCAN", "starting_structure": "a calculated one from the Alexandria database"}, "ground_state": {"method": "r²SCAN", "program": "dft", "energy_above_hull_meV_per_atom": 28, "magnetic_order": "ferromagnetic"}, "notes_on_the_results": {"notes": ["The free electrons' plasma energy is 6.15 eV (6.3 across c and 5.8 along c). The mean ε₁ first rises through zero at 8.80 eV, but with an ε₂ of 2.1 that is too damped to count as a plasmon. With such a loss a zero counts only if its width is under a fifth of its energy, and this one's width is 2.99 eV. The mean ε has no plasmon up to 24 eV.", "The mean ε₂ of the transitions between bands is already over 1 at 0.3 eV, the lowest energy that is looked at, so no onset is given.", "The absorption of a small sphere of it in water has no strong, clear peak between 0.5 and 5 eV, but rises to 81 μm² per μm³ by 5 eV. The sphere's plasmon needs ε₁ near −3.5 and a small ε₂."]}, "run_times": {"this_property": ["r²SCAN single point with independent-particle optics (4 atoms, 3,888 k-points, 972-point k-mesh for the optics, 74 bands, k·p interpolation between the k-points, spin-polarised): 4.2 min on 4 vCPUs (Intel Xeon)."]}}